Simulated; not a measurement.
{"formula": "Pb2UO2(TeO3)3", "space_group": "P2_1/c", "property": "electric field gradients and quadrupole couplings", "method": {"name": "r²SCAN", "program": "dft", "known_error": "In our tests on 74 crystals, 83 quadrupole couplings of various elements lay typically 10% from the measured ones, and within 25% four times in five, though small ones can be far off."}, "notes": ["The gradients are for atoms at rest. Vzz is the tensor's principal value of largest size. A coupling is the size of eQVzz/h, for the isotope's tabulated quadrupole moment Q (Stone, IAEA, INDC(NDS)-0833, 2021). A site's number counts its element's sites in the structure's order. The gradients are calculated with harder PAW data than usual, which can change the gradients at elements other than U by about a tenth.", "Spin–orbit coupling is left out, which can move the gradients at and beside Pb, U and Te. In our tests it moved some heavy elements' by next to nothing, and Bi's in Bi₂Se₃ by over half.", "The remaining notes are on the crystal's structure and ground state.", "Where empty 5f levels set the gap, that in r²SCAN can be far narrower than a hybrid functional's, and we haven't tested it against measurement.", "With spin–orbit coupling a gap in r²SCAN is usually too narrow, so it needn't be nearer the real one than the gap without."], "caution": "Some of these results are doubtful; see the notes after them.", "structure": {"cell": {"a": 7.05, "b": 13.52, "c": 13.414, "beta": 120.1}, "sites": [["Pb", "4e", 0.1537, 0.0556, 0.4331], ["Pb", "4e", 0.1967, 0.0068, 0.9387], ["U", "4e", 0.1332, 0.2191, 0.7423], ["Te", "4e", 0.1682, 0.7419, 0.5733], ["Te", "4e", 0.4821, 0.5179, 0.7588], ["Te", "4e", 0.4803, 0.7371, 0.4128], ["O", "4e", 0.0098, 0.0972, 0.7296], ["O", "4e", 0.058, 0.7224, 0.1748], ["O", "4e", 0.079, 0.6079, 0.5522], ["O", "4e", 0.0846, 0.1987, 0.5498], ["O", "4e", 0.2072, 0.7117, 0.4067], ["O", "4e", 0.2572, 0.1591, 0.2606], ["O", "4e", 0.2495, 0.5245, 0.1156], ["O", "4e", 0.3506, 0.1769, 0.9402], ["O", "4e", 0.4378, 0.1482, 0.7552], ["O", "4e", 0.4992, 0.6309, 0.9573], ["O", "4e", 0.5011, 0.0341, 0.1333]], "relaxed_in": "r²SCAN", "starting_structure": "a measured one from the Crystallography Open Database"}, "values": {"sites": {"Pb1": {"Vzz_1e21_V_per_m2": -21.6, "asymmetry": 0.74}, "Pb2": {"Vzz_1e21_V_per_m2": -7.32, "asymmetry": 0.35}, "U": {"Vzz_1e21_V_per_m2": 87.6, "asymmetry": 0.36, "Vzz_axis": "towards a neighbouring O"}, "Te1": {"Vzz_1e21_V_per_m2": -49.2, "asymmetry": 0.27}, "Te2": {"Vzz_1e21_V_per_m2": -47.5, "asymmetry": 0.18}, "Te3": {"Vzz_1e21_V_per_m2": -48.6, "asymmetry": 0.2}, "O1": {"Vzz_1e21_V_per_m2": 1.39, "asymmetry": 0.93, "isotope": "17O", "quadrupole_coupling_size_MHz": 0.861, "highest_NQR_line_MHz": 0.23}, "O2": {"Vzz_1e21_V_per_m2": 8.47, "asymmetry": 0.38, "isotope": "17O", "quadrupole_coupling_size_MHz": 5.24, "highest_NQR_line_MHz": 1.53}, "O3": {"Vzz_1e21_V_per_m2": 11.4, "asymmetry": 0.16, "isotope": "17O", "quadrupole_coupling_size_MHz": 7.06, "highest_NQR_line_MHz": 2.11}, "O4": {"Vzz_1e21_V_per_m2": 8.92, "asymmetry": 0.29, "isotope": "17O", "quadrupole_coupling_size_MHz": 5.52, "highest_NQR_line_MHz": 1.63}, "O5": {"Vzz_1e21_V_per_m2": 9.4, "asymmetry": 0.27, "isotope": "17O", "quadrupole_coupling_size_MHz": 5.82, "highest_NQR_line_MHz": 1.72}, "O6": {"Vzz_1e21_V_per_m2": 1.58, "asymmetry": 0.27, "isotope": "17O", "quadrupole_coupling_size_MHz": 0.975, "highest_NQR_line_MHz": 0.288}, "O7": {"Vzz_1e21_V_per_m2": 11.0, "asymmetry": 0.37, "isotope": "17O", "quadrupole_coupling_size_MHz": 6.82, "highest_NQR_line_MHz": 2.0}, "O8": {"Vzz_1e21_V_per_m2": 10.3, "asymmetry": 0.34, "isotope": "17O", "quadrupole_coupling_size_MHz": 6.38, "highest_NQR_line_MHz": 1.87}, "O9": {"Vzz_1e21_V_per_m2": 9.64, "asymmetry": 0.26, "isotope": "17O", "quadrupole_coupling_size_MHz": 5.97, "highest_NQR_line_MHz": 1.77}, "O10": {"Vzz_1e21_V_per_m2": 10.2, "asymmetry": 0.38, "isotope": "17O", "quadrupole_coupling_size_MHz": 6.31, "highest_NQR_line_MHz": 1.84}, "O11": {"Vzz_1e21_V_per_m2": 10.6, "asymmetry": 0.3, "isotope": "17O", "quadrupole_coupling_size_MHz": 6.55, "highest_NQR_line_MHz": 1.93}}}, "ground_state": {"method": "r²SCAN", "program": "dft", "energy_above_hull_meV_per_atom": 0, "magnetic_order": "none"}, "notes_on_the_results": {"notes": ["Where the asymmetry is near 1, Vzz's sign and axis say little.", "The remaining notes are on the crystal's structure and ground state.", "The ground state's band edges weren't searched for again with spin–orbit coupling, so its gap with that may be too wide."]}, "run_times": {"this_property": ["r²SCAN single point with electric field gradients (68 atoms, 54 k-points, 800 eV cutoff): 26 min on 16 vCPUs (Intel Xeon)."]}}